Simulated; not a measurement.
{"formula": "GaMo4S8", "space_group": "F-43m", "property": "relaxed structure and ground state", "method": {"name": "r²SCAN+D4", "program": "dft", "in_general": "The crystal is relaxed with density functional theory in a plane-wave PAW code, using r²SCAN+D4, with spin. That is r²SCAN, a meta-GGA functional, with the D4 correction for dispersion forces. DFT starts from a learned potential's guess (PET-MAD or PET-OMat) where that lies near the starting structure, and from the starting structure too where the guess goes far. A few collinear magnetic orders are tried wherever a moment survives, and the relaxation keeps the starting symmetry unless such an order lowers it. All this is at 0 K, for perfectly ordered crystals, without zero-point energy, spin–orbit coupling or a Hubbard U. D4 adds an attraction between pairs of atoms, whose strength goes by their elements, their numbers of neighbours and their estimated charges, and a term for triples. For many elements the pairs' strength can change abruptly with the number of neighbours, which put steps of up to 40 meV per atom in the energies of their measured crystals as we scaled the cells. Such steps turned up with Be, Na, Mg, K, Ca, Cr, Mn, Fe, Co, Ni, Rb, Sr, Tc, Ru, Pd, In, Sn, Cs, Ba, Eu, Re, Os, Tl and Pb, though seldom with some of them. Smaller ones, of up to about 7 meV per atom, also turned up with some of the other elements, most often Mo and W."}, "caution": "Some of these results are doubtful; see the notes after them.", "structure": {"cell": {"a": 9.749}, "sites": [["Ga", "4a", 0, 0, 0], ["Mo", "16e", 0.3982, 0.3982, 0.3982], ["S", "16e", 0.135, 0.135, 0.135], ["S", "16e", 0.6337, 0.6337, 0.6337]], "relaxed_in": "r²SCAN+D4", "starting_structure": "a measured one from the Crystallography Open Database", "before_relaxation": {"space_group": "F-43m", "cell": {"a": 9.74}, "sites": [["Ga", "4a", 0, 0, 0], ["Mo", "16e", 0.3974, 0.3974, 0.3974], ["S", "16e", 0.135, 0.135, 0.135], ["S", "16e", 0.6343, 0.6343, 0.6343]]}}, "values": {"volume_Å3_per_atom": 17.82, "density_g_per_cm3": 5.09, "formation_energy_eV_per_atom": -0.955, "band_gap_eV": 0.3, "least_direct_gap_eV": 0.41, "magnetic_order": "ferromagnetic", "net_spin_moment_μB_per_formula_unit": 1.0, "largest_atomic_spin_moment_μB": 0.18}, "measured": ["Measured at an unlisted temperature: a = 9.740 Å (Journal of Solid State Chemistry, 1984; COD 1008242). The relaxed volume is 0.3% larger. In the measured cell, the relaxed fractional coordinates put every atom within 0.02 Å of its measured place."], "notes_on_the_results": {"notes": ["Relaxed GaMo₄S₈: space group F-43m, 13 atoms in the primitive cell, 17.82 Å³ per atom, 5.09 g/cm³", "Neighbours: Ga has 4 S at 2.28 Å [GaS₄ tetrahedron]. Mo has 6 S (3 at 2.34 and 3 at 2.61 Å) and 3 Mo at 2.81 Å [MoS₆ octahedron, uneven bonds, angles 75 to 104°]. S1 has 1 Ga at 2.28 Å and 3 Mo at 2.61 Å. S2 has 3 Mo at 2.34 Å.", "Formation energy: −0.955 eV per atom, from α-Ga (space group Cmce), bcc Mo (space group Im-3m) and orthorhombic S₈ (space group Fddd).", "Magnetism: undecided, since the lowest states are too close to rank with confidence. One has opposed spins and no net moment, and the results here are for another, which is ferromagnetic, with a net moment of 1.00 μB per formula unit (μ₀M = 0.050 T). The moments within atomic spheres, whose radii are about 0.4 of each atom's shortest bond and so grow with it, are Mo 0.17 μB.", "This is the lowest state found from 20 collinear starts. On one structure close to the final one, rougher runs with fewer k-points give the states these energies in meV per Mo, by the share of Mo–Mo pairs that are opposed: parallel, 0; none at 4.07 Å and all at 4.10 Å, +0.9; 2/3 at 4.07 Å and 1/3 at 4.10 Å, +0.9. With each relaxed and with the full k-points, the best other state lies 0.9 meV per Mo higher. In the rougher runs, an opposed order at +0.9 meV per Mo has a gap in r²SCAN+D4 that is 0.12 eV wider than parallel spins'.", "The starting symmetry leaves electrons in a partly filled degenerate level, so strains that split it were tried too, and led to this state.", "Parallel spins gain 22 meV per Mo on leaving the crystal's symmetry, under which the electrons share a degenerate level's orbitals equally. That comes from filling some of those orbitals rather than others, together with the distortion, and mostly from the filling if the atoms hardly move.", "That distortion strains the crystal by up to 1.2% and shifts atoms by up to 0.05 Å, which is averaged out in the structure above. Before that averaging, 3/4 of Mo has 6 S at 2.33 to 2.61 Å and 1/4 has 6 S (3 at 2.35 and 3 at 2.63 Å).", "Band gap (r²SCAN+D4): 0.30 eV, indirect, from X to Γ. Both edges belong to the minority spin. The least direct gap within one spin is 0.41 eV, at a point near k = (0.8, 0.5, 0.2). Here k is in the reciprocal axes of the conventional cell."]}, "run_times": {"this_calculation": ["r²SCAN+D4 single point, 21 runs: from 5 s (13 atoms, 5×5×5 k-mesh, light settings) to 22 s (13 atoms, 5×5×5 k-mesh, spin-polarised, light settings) on 4 vCPUs (AMD EPYC), summing to 3.9 min.", "r²SCAN+D4 single point, 5 runs (26 atoms, spin-polarised): from 14 s (32 k-points, light settings) to 22 s (108 k-points, light settings) on 16 vCPUs, summing to 80 s.", "r²SCAN+D4 relaxation, 3 runs (13 atoms, spin-polarised): from 10 s (243 k-points, 2 steps) to 19 s (108 k-points, 9 steps) on 16 vCPUs (AMD EPYC), summing to 41 s.", "r²SCAN+D4 single point with band energies, 2 runs (13 atoms, 243 k-points, spin-polarised): 12 s (bands at 16 k-points) and 19 s (bands at 67 k-points) on 16 vCPUs (Intel Xeon).", "Together these used 56 vCPU-minutes."]}}